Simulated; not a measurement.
{"material": "amorphous SiO₂/largely crystalline HfO₂ with an oxide layer of 50% Cs and 50% Te", "family": "dipole layers between amorphous silica and largely crystalline hafnia", "design": {"dopant": "Te", "codopant": "Cs", "share": 50}, "added_cations_1e14_per_cm2": {"Cs": 3.63, "Te": 3.63}, "method": "Learned potentials made this structure. NEP89 quenched the two films, and PET-MAD relaxed them, and then, with every mass set to 25 u, melted the middle of the stack at 5000 K, held it at 3200 K for 4.5 ps, cooled it to 1400 K in 9 ps and then to 100 K, and relaxed it. r²SCAN at 500 eV (PAW, Γ point, dipole correction) then relaxed it for up to 12 steps, towards 0.12 eV/Å. Atoms tagged 0 stayed where the potentials put them, and those tagged 2 moved as one body. The undoped stacks' and crystalline oxides' values were calculated beforehand in the DFT code, with the same PAW files. A threshold shift is the vacuum step of a blank, which is the same stack with a layer of HfO₂, less this stack's.", "check_against_measurements": "This method missed its check: for six elements, differences between mean shifts were 0.32 V off, where 0.25 was allowed and predicting no change gives 0.44. That supports a large change's direction, and not its size. The other quantities are unchecked. No measured shift was compared for Cs. No measured shift was compared for Te.", "limits": "There is no silicon channel, gate metal or fixed charge, and the layer was put at the interface by hand. The potentials have no explicit long-range electrostatics. PET-MAD's energies favour large dipoles more than r²SCAN's do, so it probably exaggerates differences between layers. The slab's free faces can set its gap. The melt's height is fixed by an assumed volume for each oxide, which the added thickness mostly repeats.", "note": "This is one small glass. Its step scatters from glass to glass by 0.6 to 1.2 V, depending on the layer, so only the mean of many is a prediction. A state's shares are as the DFT code divides it among the atoms, and another division would give other shares.", "zero_of_the_shifts": "The blank only adds HfO₂ to HfO₂, which should shift nothing, yet its vacuum step lies 0.26 ± 0.05 V from that of the stack with no layer, for an unknown cause. So the zero of these shifts is unsure by about that much, and those from the blank were mostly more negative than the measured ones.", "threshold_shift_of_all_cells_V": {"mean": -1.445, "standard_error": 0.093, "cells": 127, "mean_from_the_stack_with_no_layer": -1.183}, "r2SCAN": {"vacuum_step_hafnia_less_silica_eV": -1.522, "slab_gap_eV": 2.057, "highest_filled_state_shares": {"Si": 0.08, "O": 0.92, "Hf": 0.0, "Te": 0.01, "Cs": 0.0}, "lowest_empty_state_shares": {"Si": 0.04, "O": 0.41, "Hf": 0.0, "Te": 0.52, "Cs": 0.03}, "threshold_shift_V": -0.783, "largest_force_left_eV_per_angstrom": 0.087, "dopants": {"Cs": {"effective_coordination_number": 6.4, "oxygen_bond_angstrom": 3.171, "share_of_its_oxygens_on_Si": 0.72, "share_of_its_oxygens_on_Hf": 0.28}, "Te": {"effective_coordination_number": 3.07, "oxygen_bond_angstrom": 1.902, "share_of_its_oxygens_on_Si": 0.46, "share_of_its_oxygens_on_Hf": 0.46}}, "Si_O_Si_bridges": 43, "oxygens_on_one_Si": 10, "O_O_bonds": 0}, "structure_from_the_learned_potentials": {"cell_angstrom": [10.5, 10.5, 30.0], "elements": "Si O Si Si Si O O Si O O Si O O O O O Si O Si O O O O Si O Si Si O O O O Si O O O Si Si Si O O O Si Si Si Si O Si O O O O O O Si O O Si O O O O O O O O O Si O O Si O O Hf Hf O O O O Hf O Hf O O O O O O O Hf O O O O Hf Hf O O O Hf Hf O O Hf Hf O O O Hf O O O O O O O Hf Hf O Hf O O O O O O O O Hf O Hf O Hf Hf O O Hf O Hf O Hf O Hf Hf O Te Te O O Cs O O O O Te O Cs O Te Cs Cs O O", "tags": "000101000001100001110101011000110100001110110110101011000011010011101011212221211122111211212222122122212211221122212211112211121211211221221111111111111111111111", "positions_angstrom": [[4.517, 4.554, 6.049], [3.075, 4.313, 6.742], [4.161, 9.939, 6.066], [0.89, 7.142, 8.736], [8.043, 7.101, 6.131], [4.045, 0.87, 10.146], [4.951, 3.144, 5.392], [3.866, 0.668, 8.547], [1.1, 3.578, 8.409], [8.564, 9.489, 8.497], [5.426, 1.963, 6.409], [9.667, 0.05, 10.601], [10.297, 1.837, 12.452], [9.339, 2.092, 8.137], [1.422, 2.11, 6.301], [8.844, 5.83, 5.535], [1.598, 0.598, 6.882], [6.073, 5.916, 12.408], [3.399, 1.709, 11.455], [8.979, 7.989, 10.901], [9.036, 8.365, 6.193], [2.354, 7.057, 9.481], [6.899, 2.22, 6.975], [7.765, 9.582, 13.999], [2.257, 0.732, 8.36], [5.276, 6.492, 11.038], [9.484, 9.126, 9.82], [7.51, 6.721, 7.629], [4.508, 1.939, 7.763], [8.569, 0.456, 6.24], [2.802, 8.754, 11.561], [2.217, 9.676, 12.757], [5.689, 4.797, 7.156], [10.496, 5.99, 9.714], [2.621, 10.382, 5.846], [6.006, 6.187, 7.928], [9.541, 4.578, 6.25], [8.461, 1.982, 6.756], [4.66, 7.413, 14.164], [5.771, 6.086, 9.562], [0.414, 8.597, 9.346], [9.264, 9.726, 7.03], [2.495, 7.254, 11.057], [3.422, 8.0, 15.117], [1.624, 3.633, 6.856], [2.875, 0.618, 12.563], [9.914, 0.28, 12.185], [5.227, 0.574, 5.594], [3.705, 6.2, 11.381], [0.638, 4.596, 5.991], [1.99, 2.55, 11.116], [5.017, 7.252, 7.207], [8.447, 10.469, 12.814], [5.878, 7.455, 13.079], [9.304, 4.631, 7.884], [4.519, 5.859, 5.058], [5.155, 7.275, 5.58], [0.322, 10.137, 7.075], [0.725, 6.868, 7.249], [5.503, 8.047, 11.575], [6.736, 7.377, 5.197], [1.154, 6.961, 11.992], [4.384, 8.617, 5.159], [4.37, 9.854, 7.705], [0.589, 9.824, 12.747], [9.876, 3.271, 10.358], [0.497, 3.036, 11.561], [8.979, 3.137, 5.734], [7.268, 8.068, 13.598], [10.008, 3.449, 8.769], [4.562, 2.565, 12.081], [0.443, 4.439, 12.343], [3.699, 2.935, 23.422], [2.162, 1.386, 20.747], [8.942, 1.524, 22.937], [3.701, 1.563, 24.896], [1.952, 4.053, 23.12], [4.132, 0.439, 20.736], [0.2, 2.939, 23.418], [6.749, 8.044, 16.652], [0.923, 6.788, 17.108], [1.746, 10.398, 19.586], [5.448, 1.525, 22.936], [3.697, 6.823, 24.867], [0.217, 7.829, 21.161], [4.561, 1.854, 15.272], [1.562, 7.44, 18.947], [1.954, 9.31, 23.108], [5.568, 1.97, 20.658], [4.172, 4.482, 17.659], [7.2, 4.384, 24.941], [5.85, 1.67, 18.665], [3.696, 4.381, 24.942], [0.203, 8.193, 23.388], [5.448, 5.531, 24.506], [8.948, 4.05, 23.126], [5.349, 8.835, 18.862], [3.706, 9.619, 24.926], [8.953, 0.269, 24.514], [0.038, 3.945, 19.473], [5.448, 4.051, 23.13], [0.202, 4.384, 24.935], [7.202, 8.19, 23.392], [0.306, 9.097, 19.361], [0.199, 6.823, 24.86], [5.445, 6.778, 22.914], [9.02, 7.876, 18.946], [8.768, 1.389, 20.852], [5.457, 9.308, 23.111], [1.952, 6.783, 22.91], [9.661, 6.865, 16.258], [3.69, 8.272, 21.316], [7.197, 1.565, 24.898], [0.204, 9.621, 24.926], [0.202, 1.564, 24.887], [8.831, 7.033, 20.737], [3.704, 8.191, 23.39], [7.197, 6.824, 24.869], [5.437, 9.294, 20.772], [9.589, 10.224, 20.405], [7.288, 2.774, 21.352], [1.55, 4.961, 20.448], [8.944, 6.78, 22.911], [7.206, 9.62, 24.932], [5.44, 3.988, 19.846], [3.817, 6.037, 19.903], [7.06, 3.97, 17.431], [1.951, 5.531, 24.499], [2.355, 6.892, 15.649], [7.197, 2.937, 23.423], [0.263, 9.002, 17.335], [7.489, 1.869, 17.695], [8.949, 5.531, 24.501], [0.159, 2.46, 21.168], [9.15, 5.197, 20.154], [5.455, 0.269, 24.515], [1.956, 1.527, 22.935], [8.769, 8.554, 16.933], [8.952, 9.308, 23.109], [1.955, 0.269, 24.512], [4.015, 8.721, 16.425], [2.282, 6.88, 20.745], [3.302, 4.175, 19.568], [6.843, 0.307, 20.8], [6.072, 1.779, 14.282], [5.705, 9.529, 17.156], [8.818, 9.504, 15.162], [3.64, 2.89, 21.198], [3.247, 4.439, 13.964], [6.306, 10.319, 14.287], [0.615, 4.925, 17.787], [7.42, 1.957, 15.656], [7.792, 10.342, 17.651], [9.954, 6.271, 11.478], [2.621, 9.09, 14.208], [6.918, 1.936, 10.273], [1.91, 2.673, 19.168], [5.856, 5.084, 18.331], [2.096, 0.868, 16.618], [8.898, 4.514, 14.887], [7.112, 8.018, 21.244], [9.028, 2.374, 18.976]]}, "structure_after_r2SCAN": {"cell_angstrom": [10.5, 10.5, 30.0], "elements": "Si O Si Si Si O O Si O O Si O O O O O Si O Si O O O O Si O Si Si O O O O Si O O O Si Si Si O O O Si Si Si Si O Si O O O O O O Si O O Si O O O O O O O O O Si O O Si O O Hf Hf O O O O Hf O Hf O O O O O O O Hf O O O O Hf Hf O O O Hf Hf O O Hf Hf O O O Hf O O O O O O O Hf Hf O Hf O O O O O O O O Hf O Hf O Hf Hf O O Hf O Hf O Hf O Hf Hf O Te Te O O Cs O O O O Te O Cs O Te Cs Cs O O", "tags": "000101000001100001110101011000110100001110110110101011000011010011101011212221211122111211212222122122212211221122212211112211121211211221221111111111111111111111", "positions_angstrom": [[4.517, 4.554, 6.049], [3.075, 4.313, 6.742], [4.161, 9.939, 6.066], [1.116, 7.199, 8.659], [8.043, 7.101, 6.131], [4.088, 0.873, 10.131], [4.951, 3.144, 5.392], [3.866, 0.668, 8.547], [1.1, 3.578, 8.409], [8.564, 9.489, 8.497], [5.426, 1.963, 6.409], [9.873, 0.056, 10.544], [10.457, 1.897, 12.398], [9.339, 2.092, 8.137], [1.422, 2.11, 6.301], [8.844, 5.83, 5.535], [1.598, 0.598, 6.882], [6.256, 6.008, 12.389], [3.527, 1.835, 11.392], [9.113, 8.002, 10.843], [9.036, 8.365, 6.193], [2.548, 7.251, 9.486], [6.899, 2.22, 6.975], [8.111, 9.622, 13.996], [2.257, 0.732, 8.36], [5.408, 6.557, 11.04], [9.59, 9.141, 9.765], [7.51, 6.721, 7.629], [4.508, 1.939, 7.763], [8.569, 0.456, 6.24], [3.011, 8.857, 11.622], [2.453, 9.827, 12.79], [5.689, 4.797, 7.156], [10.742, 6.026, 9.636], [2.621, 10.382, 5.846], [6.006, 6.187, 7.928], [9.541, 4.578, 6.25], [8.461, 1.982, 6.756], [4.973, 7.602, 14.132], [5.821, 6.091, 9.562], [0.485, 8.614, 9.214], [9.264, 9.726, 7.03], [2.653, 7.387, 11.068], [3.808, 8.229, 15.126], [1.624, 3.633, 6.856], [3.079, 0.784, 12.581], [10.137, 0.332, 12.121], [5.227, 0.574, 5.594], [3.842, 6.317, 11.424], [0.638, 4.596, 5.991], [2.09, 2.605, 11.026], [5.017, 7.252, 7.207], [8.674, 10.508, 12.757], [6.14, 7.574, 13.008], [9.304, 4.631, 7.884], [4.519, 5.859, 5.058], [5.155, 7.275, 5.58], [0.322, 10.137, 7.075], [1.079, 6.89, 7.172], [5.728, 8.127, 11.504], [6.736, 7.377, 5.197], [1.274, 7.081, 11.933], [4.384, 8.617, 5.159], [4.37, 9.854, 7.705], [0.825, 9.924, 12.733], [9.92, 3.335, 10.363], [0.619, 3.107, 11.507], [8.979, 3.137, 5.734], [7.54, 8.147, 13.544], [10.008, 3.449, 8.769], [4.694, 2.752, 11.899], [0.618, 4.522, 12.268], [4.261, 3.247, 23.427], [2.731, 1.667, 20.764], [9.504, 1.836, 22.942], [4.263, 1.875, 24.901], [2.513, 4.365, 23.125], [4.693, 0.752, 20.755], [0.762, 3.25, 23.422], [7.234, 8.296, 16.679], [1.412, 7.003, 17.168], [2.332, 10.672, 19.601], [6.009, 1.836, 22.941], [4.258, 7.135, 24.872], [0.771, 8.147, 21.167], [5.052, 2.076, 15.233], [2.078, 7.732, 18.951], [2.516, 9.622, 23.113], [6.128, 2.283, 20.665], [4.714, 4.756, 17.659], [7.761, 4.695, 24.946], [6.438, 1.957, 18.672], [4.258, 4.693, 24.947], [0.764, 8.505, 23.393], [6.009, 5.843, 24.511], [9.51, 4.362, 23.13], [5.858, 9.119, 18.872], [4.267, 9.931, 24.931], [9.514, 0.58, 24.519], [0.573, 4.224, 19.519], [6.009, 4.363, 23.135], [0.763, 4.695, 24.94], [7.764, 8.502, 23.397], [0.858, 9.415, 19.362], [0.76, 7.135, 24.865], [6.007, 7.09, 22.919], [9.54, 8.222, 18.982], [9.311, 1.698, 20.861], [6.018, 9.62, 23.116], [2.513, 7.095, 22.915], [10.123, 7.079, 16.397], [4.25, 8.571, 21.316], [7.758, 1.877, 24.902], [0.765, 9.932, 24.931], [0.763, 1.876, 24.892], [9.385, 7.351, 20.756], [4.265, 8.502, 23.395], [7.758, 7.135, 24.874], [5.995, 9.595, 20.786], [10.176, 10.554, 20.429], [7.842, 3.096, 21.352], [2.088, 5.265, 20.471], [9.505, 7.091, 22.916], [7.768, 9.932, 24.936], [5.983, 4.286, 19.842], [4.355, 6.333, 19.889], [7.568, 4.272, 17.419], [2.513, 5.843, 24.504], [2.799, 7.097, 15.697], [7.758, 3.249, 23.428], [0.746, 9.339, 17.338], [8.03, 2.181, 17.665], [9.511, 5.843, 24.506], [0.705, 2.79, 21.177], [9.715, 5.53, 20.124], [6.016, 0.581, 24.52], [2.517, 1.838, 22.94], [9.288, 8.845, 16.962], [9.513, 9.62, 23.114], [2.516, 0.581, 24.517], [4.491, 8.981, 16.378], [2.831, 7.182, 20.747], [3.815, 4.468, 19.573], [7.406, 0.618, 20.8], [6.56, 1.894, 14.276], [6.174, 9.762, 17.149], [9.266, 9.488, 15.049], [4.189, 3.199, 21.199], [3.471, 4.524, 13.946], [6.736, 10.44, 14.445], [1.235, 5.145, 17.823], [7.874, 2.274, 15.582], [8.325, 10.665, 17.525], [10.135, 6.304, 11.369], [2.924, 9.283, 14.243], [6.996, 1.757, 10.284], [2.465, 2.94, 19.191], [6.371, 5.374, 18.341], [2.625, 1.176, 16.64], [8.798, 5.196, 14.813], [7.662, 8.335, 21.247], [9.558, 2.67, 18.966]]}, "run_times": ["melt and quench of 2 cells with the learned potential PET-MAD, 64 runs (162 atoms): 2,031 to 5,428 s each on 4 vCPUs (AMD EPYC, Intel Xeon).", "r²SCAN relaxation, 127 runs (162 atoms): 138 to 1,164 s each on 16 vCPUs (AMD EPYC, Intel Xeon).", "HSE06 single point, 4 runs (162 atoms): 661 to 1,314 s each on 16 vCPUs (AMD EPYC, Intel Xeon)."]}